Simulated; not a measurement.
{"formula": "AgPu4O12", "space_group": "P-1", "property": "relaxed structure and formation energy", "method": {"name": "r²SCAN+U (U = 1 eV on Pu)", "program": "dft", "known_error": "On 18 oxides and halides of Np and Pu in our tests, each left out of the fit of its elements' energies, it missed measured formation enthalpies by 0.04 eV per atom on average, but, partly against estimated enthalpies, it put some halides 0.05 to 0.27 too low."}, "notes": ["A learned potential took the relaxation's first steps, and DFT finished it. No distortion of lower symmetry was looked for, except any that an order of spins or orbitals brings, so the crystal may be unstable against one.", "The values with spin–orbit coupling rest on a further run, with no atom moved and the spins started along c. All the others leave it out.", "The hull is built from a list of measured and predicted phases of these elements, in the same method. Most of those were relaxed by a learned potential and then loosely by DFT, which in a few left the potential's cell as it was.", "The energies of the metals with a U, and of O₂, F₂ and Cl₂, each have a shift that is fitted to measured formation enthalpies.", "The density takes Pu's mass number as 244.", "A label such as Pu1 counts that element's sites, in the structure's order.", "The formation energy is relative to fcc Ag, Pu's fitted energy and O₂'s fitted energy.", "Our list of phases has no other structure of this formula, so none was compared.", "The moments on plutonium are the spins alone, without the orbital moment, which opposes the spin and is usually as large or larger. The real moments on plutonium, and their order, may be quite different, or they may vanish.", "Plutonium has no stable isotope, so this crystal is radioactive.", "The formation energy isn't corrected for spin–orbit coupling.", "In our tests on NpO₂ and PuO₂, the gap in r²SCAN+U was 0.9 to 1.4 eV too narrow (against the measured gaps in McCleskey et al., J. Appl. Phys. 113, 013515, 2013).", "r²SCAN+U can choose the wrong magnetic order, or give one to a crystal that really has none.", "With a U, an order of the f orbitals can distort a crystal far more than it really does."], "caution": "Some of these results are doubtful; see the notes after them.", "values": {"formation_energy_eV_per_atom": -2.452, "energy_above_hull_meV_per_atom": 125, "band_gap_eV": 0.69, "gap_is_direct": false, "least_direct_gap_eV": 0.88, "density_g_per_cm3": 7.62, "volume_Å3_per_atom": 16.35, "magnetic_order": "ferromagnetic", "kind_of_order_is_decided_in_this_method": false, "net_moment_μB_per_formula_unit": 11.0, "band_gap_with_spin_orbit_eV": 0.62, "dimensions_of_bonding": 3, "is_polar": false, "nearest_neighbours_Å": {"Pu–O": 1.81, "Ag–O": 2.0}, "neighbours": {"Ag": "4 O (2 at 2.00 and 2 at 2.01 Å) [AgO₄ square]", "Pu1, Pu2 and Pu4": "6 O (2 at 1.84 to 1.88 and 4 at 2.26 to 2.43 Å, the nearest two 180° apart) [PuO₆ octahedron, uneven bonds, angles 83 to 97°]", "Pu3": "6 O (2 at 1.81, 2 at 2.16 and 2 at 2.33 Å, the nearest two 180° apart) [PuO₆ octahedron, uneven bonds, angles 86 to 94°]", "O1 and O6": "1 Ag at 2.00 to 2.01 Å and 2 Pu at 2.16 to 2.36 Å", "O2, O3, O4 and O5": "2 Pu (1 at 1.81 to 1.88 and 1 at 2.33 to 2.43 Å) (150 to 153° apart)"}, "shortest_distances_of_other_pairs_Å": {"Ag–Pu": 3.52}, "lowest_mixture_of_other_formulas": [{"formula": "PuO2", "space_group": "Fm-3m", "share_of_atoms": 0.706, "formation_energy_eV_per_atom": -3.613, "structure_is_from": "the Materials Project"}, {"formula": "O2", "share_of_atoms": 0.176}, {"formula": "AgO", "space_group": "P2_1/c", "share_of_atoms": 0.118, "formation_energy_eV_per_atom": -0.23, "structure_is_from": "the Materials Project"}], "energy_above_that_mixture_meV_per_atom": 125}, "structure": {"cell": {"a": 7.035, "b": 7.085, "c": 7.135, "alpha": 108.56, "beta": 109.9, "gamma": 108.66}, "sites": [["Ag", "1a", 0, 0, 0], ["Pu", "1b", 0, 0, 0.5], ["Pu", "1c", 0, 0.5, 0], ["Pu", "1d", 0.5, 0, 0], ["Pu", "1h", 0.5, 0.5, 0.5], ["O", "2i", 0.0123, 0.8342, 0.1799], ["O", "2i", 0.1965, 0.5403, 0.2763], ["O", "2i", 0.2137, 0.9273, 0.6592], ["O", "2i", 0.3055, 0.3375, 0.576], ["O", "2i", 0.3157, 0.7355, 0.9725], ["O", "2i", 0.3471, 0.1668, 0.1606]], "relaxed_in": "r²SCAN+U (U = 1 eV on Pu)", "before_relaxation": {"source": "a calculated one from the Alexandria database", "space_group": "I4/mmm", "cell": {"a": 8.17, "c": 8.211}, "sites": [["Ag", "2a", 0, 0, 0], ["Pu", "8f", 0.25, 0.25, 0.25], ["O", "8h", 0.2056, 0.2056, 0], ["O", "16n", 0, 0.2527, 0.2884]]}}, "notes_on_the_results": {"notes": ["The crystal's relaxation began in space group I4/mmm with 17 atoms in the primitive cell, and didn't keep that symmetry.", "Through its 4 O, Ag shares corners with 8 Pu. Through its 6 O, each Pu shares corners with 2 Ag and 6 Pu (Pu–O–Pu 133 to 153°).", "The magnetic order is undecided, since the lowest states are too close to rank with confidence.", "The gap depends on the order: in r²SCAN+U and on the same k-points, another state, with opposed spins and no net moment, has a gap that is 0.30 eV wider.", "Occupations of the f shells' natural orbitals, out of 1 for each spin, with U = 1 eV on Pu: Pu3, majority 0.99, 0.98, 0.63, 0.35, 0.33, 0.18, 0.16 and minority 0.51, 0.25, 0.22, 0.13, 0.12, 0.05, 0.00; Pu1, majority 0.99, 0.98, 0.97, 0.59, 0.26, 0.24, 0.09 and minority 0.36, 0.17, 0.16, 0.07, 0.05, 0.02, 0.00; Pu4, majority 0.99, 0.98, 0.97, 0.61, 0.27, 0.25, 0.07 and minority 0.41, 0.17 × 2, 0.06, 0.04, 0.02, 0.00; Pu2, majority 0.99, 0.98, 0.96, 0.60, 0.27, 0.25, 0.08 and minority 0.40, 0.18, 0.16, 0.07, 0.04, 0.02, 0.00. These 5f orbitals are found without spin–orbit coupling, which would mix them, so the real states are combinations of them.", "The electrons with a U may settle in several states, and this is the lowest that a search found in this cell. The orbitals with a U have less symmetry than the starting structure, and the atoms were free to follow.", "The band gap is indirect, from the zone-boundary point k = (0, 0.5, −0.5) to Γ. Both edges of the gap belong to the majority spin. The least direct gap within one spin lies at Γ. Here k is in the reciprocal axes of the conventional cell."]}, "run_times": {"relaxation_and_ground_state": ["The learned potential PET-OMat, first guess at the structure, which DFT may not use (17 atoms): 13 s on 4 vCPUs (AMD EPYC).", "r²SCAN+U single point, 22 runs (17 atoms): from 32 s (4×4×4 k-mesh, light settings) to 5.6 min (72 k-points, spin-polarised, light settings) on 4 vCPUs (Intel Xeon), summing to 50 min.", "r²SCAN+U single point, 67 runs (spin-polarised): from 32 s (17 atoms, 48 k-points, light settings) to 20 min (34 atoms, 108 k-points) on 16 vCPUs (Intel Xeon), summing to 3.1 h.", "r²SCAN+U search for the lowest filling of the orbitals, 4 runs (17 atoms, 2×2×2 k-mesh, spin-polarised, light settings): 55 s to 8.4 min each on 4 vCPUs (Intel Xeon), summing to 18 min.", "r²SCAN+U relaxation, 8 runs (17 atoms, spin-polarised): from 2.6 min (192 k-points, 2 steps) to 87 min (4×4×4 k-mesh, 24 steps) on 16 vCPUs (Intel Xeon), summing to 3.0 h.", "r²SCAN+U relaxation (17 atoms, 192 k-points, spin-polarised, 29 steps): 78 min on 32 vCPUs (Intel Xeon).", "r²SCAN+U relaxation, with its SCF unconverged, 2 runs (17 atoms, spin-polarised): 3.4 min (4×4×4 k-mesh) and 4.6 min (192 k-points) on 16 vCPUs (Intel Xeon).", "r²SCAN+U single point with band energies, 4 runs (17 atoms, spin-polarised): from 1.9 min (48 k-points, bands at 18 k-points) to 5.1 min (6×6×6 k-mesh, bands at 258 k-points) on 16 vCPUs (Intel Xeon), summing to 14 min.", "r²SCAN+U+SOC single point with band energies (17 atoms, 48 k-points, bands at 18 k-points): 6.8 min on 16 vCPUs (Intel Xeon).", "Together these used 152 vCPU-hours."]}}